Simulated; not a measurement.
{"formula": "C14H14O4", "space_group": "P2_1", "property": "orbital make-up of the electronic states", "method": {"name": "r²SCAN+rVV10, with Löwdin's projections of the states", "program": "our DFT code", "known_error": "In our tests on 61 crystals, our DFT code and VASP agreed within 0.05 eV on a centre and 1 point on a share nine times in ten, but another choice of orbitals often changes a share by 10 to 60% of itself, and typically moves a centre by 0.1 eV, or by 0.3 for an early metal's d and 0.7 for a metal's p."}, "notes": ["Our DFT code projects the states on free atoms' orbitals, made orthogonal by Löwdin's method, and our own script averages over energy, so counts and shares are approximate.", "A shell's centre is the mean energy of the middle 80% of its filled states, over all its element's atoms, and its marks are the means around their 10% and 90% points. Its count includes its share of the bonds, so a formally empty shell has one too.", "What a shell has below the lowest energy that is counted, as in the 2s bands of N, O and F, is left out, so its count can be short.", "Energies are from the valence-band top, and states are counted down to −12 eV. A shell may have gaps between its marks, so its centre is a mean and needn't be a level. Weight in a distant band can pull a mark far out, and the centre too.", "The shares of the highest filled and the lowest empty state are means over any states that are degenerate with them. Those within 0.3 eV can differ, since a flatter band nearby can outweigh that state.", "The rest of the states lies in shells that aren't named, such as most elements' outer s, or in no orbital, as between the atoms.", "The remaining notes are on the crystal's structure and ground state.", "In a crystal of molecules, the gap in r²SCAN+rVV10 was typically 35 to 45% narrower than by G₀W₀ in our tests."], "values": {"filled_shells": {"C 2p": {"electrons_per_atom": 2.7, "centre_eV": -5.09, "lower_mark_eV": -9.2, "upper_mark_eV": -1.4}, "H 1s": {"electrons_per_atom": 0.7, "centre_eV": -5.46, "lower_mark_eV": -9.4, "upper_mark_eV": -2.2}, "O 2p": {"electrons_per_atom": 4.5, "centre_eV": -3.81, "lower_mark_eV": -7.7, "upper_mark_eV": -0.6}}, "shares_within_0.3_eV_of_the_valence_band_top_percent": {"O 2p": 61, "C 2p": 28, "H 1s": 8, "the rest": 3}, "shares_within_0.3_eV_of_the_conduction_band_bottom_percent": {"C 2p": 60, "O 2p": 25, "H 1s": 9, "the rest": 6}, "shares_of_the_highest_filled_state_percent": {"O 2p": 60, "C 2p": 30, "H 1s": 7, "the rest": 3}, "shares_of_the_lowest_empty_state_percent": {"C 2p": 57, "O 2p": 24, "H 1s": 13, "the rest": 6}}, "structure": {"cell": {"a": 9.129, "b": 5.851, "c": 10.353, "beta": 92.1}, "sites": [["C", "2a", 0.0053, -0.0036, 0.2962], ["C", "2a", 0.0188, 0.2743, 0.6337], ["C", "2a", 0.1484, 0.2241, 0.0251], ["C", "2a", 0.174, 0.1932, 0.6343], ["C", "2a", 0.2114, 0.0198, 0.9861], ["C", "2a", 0.2166, 0.3518, 0.1235], ["C", "2a", 0.2395, 0.6092, 0.6838], ["C", "2a", 0.2876, 0.3835, 0.6218], ["C", "2a", 0.3441, 0.9484, 0.0424], ["C", "2a", 0.3479, 0.2777, 0.1819], ["C", "2a", 0.414, 0.077, 0.1398], ["C", "2a", 0.4344, 0.8587, 0.3901], ["C", "2a", 0.4344, 0.3277, 0.6916], ["C", "2a", 0.4389, 0.5, 0.8067], ["H", "2a", 0.0475, 0.1248, 0.3657], ["H", "2a", 0.0466, 0.2833, 0.9796], ["H", "2a", 0.0891, 0.9703, 0.225], ["H", "2a", 0.1595, 0.915, 0.9111], ["H", "2a", 0.1673, 0.5096, 0.1558], ["H", "2a", 0.187, 0.0623, 0.5609], ["H", "2a", 0.1914, 0.1093, 0.7287], ["H", "2a", 0.2058, 0.7379, 0.6128], ["H", "2a", 0.3059, 0.4151, 0.5198], ["H", "2a", 0.3313, 0.7808, 0.3509], ["H", "2a", 0.3781, 0.4223, 0.8851], ["H", "2a", 0.3951, 0.7929, 0.009], ["H", "2a", 0.4008, 0.3754, 0.2593], ["H", "2a", 0.4377, 0.1533, 0.7295], ["O", "2a", 0.0838, 0.6656, 0.4134], ["O", "2a", 0.1232, 0.573, 0.7709], ["O", "2a", 0.359, 0.6926, 0.7563], ["O", "2a", 0.4344, 0.9637, 0.4908]], "relaxed_in": "r²SCAN+rVV10", "starting_structure": "a measured one from the Crystallography Open Database"}, "ground_state": {"method": "r²SCAN+rVV10", "program": "our DFT code", "energy_above_hull_meV_per_atom": 233, "magnetic_order": "none"}, "notes_on_the_results": {"notes": ["The remaining notes are on the crystal's structure and ground state.", "Its volume ends 6% smaller than in the measured structure from which it began. The calculation leaves out thermal and zero-point expansion."]}, "run_times": {"this_property": ["Our DFT code, r²SCAN+rVV10 single point with density of states (64 atoms, 45 k-points, 360-point k-mesh for the density of states): 3.6 min on 16 vCPUs (Intel Xeon)."]}}